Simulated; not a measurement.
{"subject": "Segregation of O as an interstitial to the coincidence interface of IrAl(110) with Ta-terminated WC-type TaN(0001)", "series": ["Guests as interstitials at the coincidence interface of IrAl(110) with Ta-terminated WC-type TaN(0001), in which the guest changes", "O as an interstitial at the interfaces of IrAl (CsCl type), in which the other material or the faces that meet changes"], "method": "Plane-wave PAW r²SCAN, at a cutoff of 570 eV, with no spin–orbit coupling, zero-point energy or entropy. The periodic cell has 220 sites and one guest for every 1.14 nm² of the interface, 9.9 Å from its images. Its size is fixed, and its second interface, whose atoms are held, is 13.0 Å away across the IrAl. The learned potential PET-MAD proposed forms at the interface from 66 starts. r²SCAN relaxed 7 of those forms, mostly the likeliest to be lowest. The perfect crystal, in a cell of 128 sites, was searched likewise. One of the forms at the interface came instead from our search for this guest's hops. Throughout, the perfect crystal included, the guest is an added atom. It may prefer another sort of site, which isn't compared here. A guest beside a vacancy wasn't tried, and a large one may lie lower there. Nor was it tried on the sites of the TaN or inside that, where it may lie lower. Relaxations ran to 0.015 eV/Å, looser than the program's default, on 4 k-points with a Gaussian smearing of 0.25 eV. Each energy is a single point on 21 k-points, at a smearing of 0.15 eV, with a search for lower electronic states, extrapolated to no smearing. In those the program solves a few k-points and interpolates to the rest, which isn't its default, and the search's trials take a coarser mesh. The other cells' meshes are about as dense. The other methods are such single points on r²SCAN's lowest structures, scaled to their own volume of IrAl: PBEsol (510 eV, lengths × 0.9984) and RPBE (510 eV, lengths × 1.0128). Neighbours are an element's atoms up to 1.25 times as far as its nearest. A Bader charge is left out where the program warned that the basins are ill-defined. A segregation energy is a form's energy less that of the guest's lowest form in the perfect crystal, so a negative one means that the interface binds it. The perfect crystal's lowest form was also relaxed in r²SCAN in a cell of 432 sites. That changes its lowest energy by -0.19 eV in r²SCAN, and the segregation energies count from there. PBEsol and RPBE take r²SCAN's change. Whether the guest would dissolve or precipitate isn't tested.", "known_errors": "In our tests on 6 cases at interfaces, twice the area moved the lowest segregation energy by 0.04 eV on average (8% of the mean size, and at most 0.11 eV), and the change in the work of separation by 0.07 eV on average (8% of the mean size, and at most 0.18 eV). Harder searches on other potentials found a form over 0.05 eV lower, in the bulk or at the interface, in none of 20 random cases, and on the faces in 4 of 20. None of those tests had a compound wire or SiO2. An added guest in a conducting compound has many forms. Perfect IrAl is barely stable against vacancies, and in r²SCAN slightly unstable. ", "lab_check": "Too few measurements could be compared to pass or fail our segregation energies at interfaces. Against the only one, a loosely measured enthalpy at Al's interface with Al₂O₃, r²SCAN bound the guest too weakly, by 57% of the measured size.", "clean_interface": {"method": "r²SCAN", "surface_cells_of_wire_and_partner": [9, 16], "angle_between_their_shortest_lattice_vectors_deg": 5.9, "wire_strain_percent": 0, "partner_principal_strains_percent": [-0.4, -4.2], "wire_thickness_A": 13.0, "partner_thickness_A": 11.1, "wire_atoms_in_a_full_layer": 18, "wire_atoms_added_at_the_interface": 0, "wires_outer_layers": [{"atoms": 18, "spacing_from_the_partners_first_layer_A": 2.38}], "pairs_across_the_interface": {"Al-N": {"shortest_A": 3.87}, "Al-Ta": {"shortest_A": 2.74, "within_3.49_A": {"pairs_per_nm2": 24.5, "mean_A": 2.96}}, "Ir-N": {"shortest_A": 3.82}, "Ir-Ta": {"shortest_A": 2.73, "within_3.73_A": {"pairs_per_nm2": 27.2, "mean_A": 3.01}}}, "work_of_separation_J_m2": 4.76, "work_of_parting_one_layer_within_the_wire_J_m2": 3.9, "found_by": "learned potentials' searches over translations and the number of the wire's formula units, with the lowest forms relaxed in r²SCAN. The orientation and termination were chosen, and the interface was kept sharp."}, "in_the_perfect_crystal": [{"form": "interstitial", "r²SCAN": {"nearest_site_of_the_clean_cell_A": 1.65, "guest_to_neighbours_A": {"Al": [1.8, 1.8], "Ir": [2.01, 2.01]}, "guest_Voronoi_volume_A3": 9.0, "largest_move_of_the_host_A": 0.36, "guest_Bader_charge_e": -1.49}}], "at_the_interface": [{"form": "interstitial, 0.2 Å from the plane, towards the TaN", "such_places_per_nm2": 0.88, "r²SCAN": {"nearest_site_of_the_clean_cell_A": 1.41, "guest_to_neighbours_A": {"Al": [1.73], "Ta": [1.98, 2.0, 2.02]}, "guest_Voronoi_volume_A3": 10.2, "largest_move_of_the_host_A": 0.31, "guest_Bader_charge_e": -1.47, "segregation_energy_eV": -3.61}}, {"form": "interstitial, 0.2 Å from the plane, towards the TaN", "such_places_per_nm2": 0.88, "r²SCAN": {"nearest_site_of_the_clean_cell_A": 1.49, "guest_to_neighbours_A": {"Al": [1.74], "Ta": [1.99, 1.99, 2.04]}, "guest_Voronoi_volume_A3": 10.0, "largest_move_of_the_host_A": 0.32, "segregation_energy_eV": -3.44}}, {"form": "interstitial, 0.4 Å from the plane, towards the TaN", "such_places_per_nm2": 0.88, "r²SCAN": {"nearest_site_of_the_clean_cell_A": 1.67, "guest_to_neighbours_A": {"Al": [1.81], "Ta": [1.95, 1.98, 2.06]}, "guest_Voronoi_volume_A3": 10.3, "largest_move_of_the_host_A": 0.21, "guest_Bader_charge_e": -1.49, "segregation_energy_eV": -3.11}}, {"form": "interstitial, 0.1 Å from the plane, towards the TaN", "such_places_per_nm2": 0.88, "r²SCAN": {"nearest_site_of_the_clean_cell_A": 1.63, "guest_to_neighbours_A": {"Al": [1.77], "Ta": [2.0, 2.0, 2.06]}, "guest_Voronoi_volume_A3": 9.9, "largest_move_of_the_host_A": 0.37, "segregation_energy_eV": -3.03}}, {"form": "interstitial, 0.2 Å from the plane, towards the TaN", "such_places_per_nm2": 0.88, "r²SCAN": {"nearest_site_of_the_clean_cell_A": 1.48, "guest_to_neighbours_A": {"Al": [1.74], "Ta": [1.96, 1.99, 2.03]}, "guest_Voronoi_volume_A3": 10.0, "largest_move_of_the_host_A": 0.28, "guest_Bader_charge_e": -1.46, "segregation_energy_eV": -2.9}}, {"form": "interstitial, on the plane", "such_places_per_nm2": 0.88, "r²SCAN": {"nearest_site_of_the_clean_cell_A": 1.87, "guest_to_neighbours_A": {"Al": [1.89], "Ta": [2.04, 2.07, 2.09], "Ir": [2.15]}, "guest_Voronoi_volume_A3": 9.6, "largest_move_of_the_host_A": 0.29, "guest_Bader_charge_e": -1.44, "segregation_energy_eV": -2.82}}], "lowest_form": {"segregation_energy_eV": {"r²SCAN": -3.61, "PBEsol": -3.33, "RPBE": -3.15}, "agreement": "The methods agree on the sign. In r²SCAN, PBEsol and RPBE the interface binds the guest. They span 0.46 eV, or 13% of the largest."}, "cohesion": {"method": "The cell is parted between its two materials by 13 Å of vacuum, with a dipole correction, and relaxed. The change in the work of separation is the guest's energy on the faces less that in its lowest form at the interface (Rice and Wang's measure), so a positive one strengthens it and a negative one embrittles it. This is ideal brittle parting, with no plasticity, and it matters only as far as the guest gathers there. r²SCAN relaxed 5 of the potential's forms on the faces. The two materials stay joined at the cell's second interface.", "lab_check": "This sort missed its lab check, of the sign of a guest's effect on adhesion. With the guest in the lowest form that counted on either face, r²SCAN (in some cases r²SCAN+rVV10) had the right sign in 12 of 13 cases where it lowers a measured adhesion, and in 6 of 11 where it raises one (3 of 11 before we found values on oxides' faces unsound, and stopped counting them). With the guest kept on the wire's face those were 9 of 13 and 9 of 11. Most of the measurements are loose, and a bare face can be far more reactive than a real one.", "doubts": ["Some of these results are doubtful; see the notes after them."], "with_the_guest_on_the_face_of_the_wire": {"form": "added, 1.0 Å beyond the outermost plane of the face of IrAl", "r²SCAN": {"guest_to_neighbours_A": {"Al": [1.82, 1.82], "Ir": [2.2]}, "largest_move_of_the_host_A": 0.14, "guest_Bader_charge_e": -1.49, "change_in_work_function_eV": 0.05, "segregation_energy_eV": -3.68}, "change_in_work_of_separation_eV_per_guest": {"r²SCAN": -0.06, "PBEsol": -0.1, "RPBE": -0.25}, "at_this_coverage": {"r²SCAN": {"J_m2": -0.01, "percent_of_the_clean_work": -0.2}}, "agreement": "The methods agree on the sign. In r²SCAN, PBEsol and RPBE it lowers the work of this parting, which isn't the easiest. They span 0.19 eV, or 76% of the largest."}, "with_the_guest_on_the_face_of_the_other_material": {"form": "added, 1.2 Å beyond the outermost plane of the face of TaN", "r²SCAN": {"guest_to_neighbours_A": {"Ta": [2.04, 2.05, 2.06], "N": [2.68]}, "largest_move_of_the_host_A": 0.03, "guest_Bader_charge_e": -1.23, "change_in_work_function_eV": -0.03, "segregation_energy_eV": -6.46}, "change_in_work_of_separation_eV_per_guest": {"r²SCAN": -2.84, "PBEsol": -2.81, "RPBE": -2.85}, "at_this_coverage": {"r²SCAN": {"J_m2": -0.4, "percent_of_the_clean_work": -8.4}}, "agreement": "The methods agree on the sign. In r²SCAN, PBEsol and RPBE it lowers the work of separation of the interface. They span 0.04 eV, or 1% of the largest."}, "notes_on_the_results": {"doubts": ["In r²SCAN, on the faces, the cell without the guest is magnetic, which may be an artefact.", "The clean IrAl parts more easily within itself, so this isn't where the joint would break, and its own atoms may also gain by staying on the other face."]}}, "structure": {"about": "The lowest form at the interface, relaxed in r²SCAN, in Å, from the guest outwards. The interface is normal to z.", "cell": [[8.981, 4.234, 0.0], [-8.981, 8.467, 0.0], [-0.547, 1.34, 24.128]], "atoms": "O 0.00 0.00 0.00; Al 0.46 0.10 -1.66; Ta 1.33 -0.99 1.09; Ta 0.16 1.72 1.01; Ta -1.53 -0.72 1.11; N -0.05 0.01 2.53; Ir -1.24 -2.19 -1.33; Ir -1.13 2.32 -1.41; Al -2.64 0.09 -1.37; Ir 1.93 -2.13 -1.39; Ir 1.84 2.25 -1.38; Ta -2.68 1.91 0.97; Ta 2.99 1.44 0.99; Ta -0.50 -3.36 0.98; Al 3.37 0.05 -1.39; Ir -1.12 0.06 -3.54; N 2.75 -0.25 2.50; N 1.04 -2.65 2.47; N -1.19 2.64 2.45; N 1.63 2.40 2.47; N -2.87 0.27 2.50; N -1.76 -2.38 2.49; Al 0.39 -2.08 -3.45; Ir 1.93 0.06 -3.59; Al 0.39 2.21 -3.52; Ta 1.24 -0.98 3.94; Ta 0.12 1.68 3.93; Ta -1.57 -0.71 3.95; Ta 4.04 -1.27 0.99; Ta 2.30 -3.67 0.98; Ta -4.31 -0.42 1.02; Al 0.49 -4.20 -1.46; Ta -1.04 4.31 0.98; Ta -3.23 -3.07 1.00; Ta 1.82 4.08 0.99; Al 0.42 4.35 -1.41; Al -2.61 -2.07 -3.47; Ir -4.06 2.24 -1.40; Ir -4.19 -2.03 -1.35; Al -2.57 2.20 -3.53; Ta 2.92 1.41 3.92; Ta -2.70 1.93 3.91; Ta -0.45 -3.37 3.90; Al -2.53 4.35 -1.42; Al 3.42 -2.06 -3.51; Al 3.39 2.19 -3.49; N -0.08 0.00 5.39; N 3.82 -2.93 2.46; Ir -4.08 0.08 -3.55; N 4.43 2.14 2.48; N -4.02 2.89 2.44; Ir 4.96 -2.08 -1.46; Ir -1.08 -4.19 -3.58; N 0.47 5.03 2.46; Al 3.50 -4.17 -1.44; N -0.67 -5.05 2.43; Al 0.41 0.06 -5.64; Ir -1.07 4.33 -3.62; Ta 4.04 -1.24 3.91; Al -5.60 0.11 -1.39; Ta 2.35 -3.63 3.90; Ir 1.93 -4.18 -3.59; Ta -4.38 -0.44 3.92; Ta -1.02 4.31 3.89; Ta 1.79 4.05 3.90; Ir 1.92 4.32 -3.58; Ta -3.26 -3.09 3.92; Ta -5.53 2.14 0.95; N 2.73 -0.26 5.37; Ir 4.89 0.06 -3.55; Ta -3.88 4.54 0.97; N 5.53 -0.53 2.46; N 1.04 -2.65 5.36; Ir -1.08 -2.05 -5.63; N 1.60 2.38 5.38; N -1.21 2.64 5.37; N -2.89 0.26 5.38; N -1.76 -2.39 5.37; Ir -1.08 2.18 -5.67; Al -2.59 0.07 -5.65; N -5.68 0.54 2.47; N -2.36 5.27 2.45; Ir 1.91 -2.05 -5.65; Ir 1.91 2.19 -5.65; Al 6.39 0.00 -1.42; Al 3.43 0.06 -5.66; Al -5.55 2.19 -3.55; Ta 1.24 -0.98 6.83; Ta 6.76 -1.58 0.96; Ta 0.10 1.67 6.84; Al 0.42 -4.17 -5.67; Ta -1.58 -0.72 6.84; Ta -5.51 2.19 3.89; Ta -3.83 4.57 3.89; Al 0.42 4.31 -5.69; N 3.85 -2.92 5.35; Al 0.44 -6.28 -3.56; Ir -4.07 -2.05 -5.64; N 4.41 2.12 5.37; N -4.02 2.90 5.36; Ir -4.07 2.18 -5.68; N 0.47 5.02 5.35; N -0.64 -5.03 5.34; Ir 4.93 -4.17 -3.61; Ir -7.01 2.21 -1.42; Ta 2.91 1.40 6.83; Al -2.57 4.30 -5.70; Ta -2.71 1.93 6.83; Ta -0.44 -3.36 6.82; Al 6.42 -2.05 -3.55; N 5.54 -0.53 5.35; Ir 4.91 -2.05 -5.68; Ir -1.07 0.07 -7.74; Al 3.42 -4.17 -5.68; N -5.70 0.52 5.37; N -2.33 5.28 5.35; N -6.84 3.15 2.42; Al -5.57 0.07 -5.66; Ir 1.92 0.07 -7.74; Ta 6.84 -1.51 3.89; Ta 4.05 -1.24 6.81; Al 0.42 -2.05 -7.75; Ta 2.36 -3.62 6.81; Al 0.42 2.19 -7.77; Ta -1.02 4.31 6.81; Ta 1.78 4.04 6.82; Ta -4.39 -0.46 6.83; N -0.09 0.00 8.26; Ir 7.98 -2.04 -1.44; Al -2.57 -2.05 -7.74; Al -2.57 2.19 -7.79; Al 6.41 0.07 -5.65; N 2.74 -0.26 8.25; Al 3.41 -2.05 -7.77; N 1.07 -2.63 8.26; Al 3.42 2.19 -7.75; N 1.58 2.35 8.29; Ir -4.07 0.07 -7.76; N -2.92 0.25 8.27; Ta -8.39 2.38 0.94; N -1.23 2.63 8.29; N -1.75 -2.39 8.28; Ir -1.08 -4.17 -7.77; Ir -1.08 4.30 -7.81; Ta 5.73 1.14 6.82; Ta -5.51 2.19 6.81; Ir 1.91 -4.17 -7.79; Ta -3.82 4.58 6.81; Ir 4.92 0.06 -7.75; N -6.82 3.17 5.35; Ir -7.06 2.19 -5.70; Ta -8.32 2.46 3.88; N 3.87 -2.89 8.25; N 4.40 2.09 8.29; N -4.02 2.91 8.26; N -0.61 -5.01 8.23; N 0.47 5.02 8.25; Ta 6.85 -1.50 6.79; Al -5.57 2.18 -7.80; Ta 1.27 -0.96 9.73; Al 0.44 0.07 -9.86; Ta -1.59 -0.72 9.74; Ta 0.03 1.59 9.78; N 5.56 -0.52 8.23; Ir 7.91 -2.05 -5.70; Al 0.41 -6.29 -7.80; N -5.73 0.51 8.26; N -2.32 5.31 8.24; Ir -1.06 -2.04 -9.82; Ir 4.91 -4.16 -7.80; Ir -1.07 2.18 -9.87; Al -2.55 0.07 -9.88; Ir 1.92 -2.03 -9.85; Ir 1.94 2.18 -9.84; Ta 2.90 1.34 9.76; Al 6.40 -2.05 -7.79; Ta -0.39 -3.36 9.74; Ta -2.79 1.85 9.76; Al 3.43 0.08 -9.87; Ir -7.07 0.07 -7.79; Ta 4.11 -1.21 9.70; Ta 2.41 -3.61 9.72; Ta 1.73 4.00 9.72; Ta -1.05 4.31 9.72; Ta -4.44 -0.49 9.74; Al 0.41 -4.16 -9.92; Ir -4.05 -2.05 -9.82; Al 0.41 4.30 -9.96; Ir -4.08 2.19 -9.89; Ta -8.31 2.46 6.80; Al -2.57 -4.16 -9.90; N -6.81 3.19 8.24; Al -2.60 4.29 -9.97; Ir 4.90 -2.04 -9.88; Al 3.39 -4.17 -9.95; Al -5.56 0.07 -9.92; Ta 5.76 1.11 9.75; Ta -3.80 4.59 9.71; Ta -5.53 2.15 9.73; Ta 6.93 -1.48 9.68; Ir -0.99 0.08 -11.97; Ir 1.98 0.10 -12.00; Al 0.50 2.17 -11.97; Al 0.42 -2.01 -12.01; Ir -7.08 2.19 -9.90; Al -2.52 -2.01 -12.00; Al -2.55 2.15 -12.01; Ir -4.00 0.05 -11.95; Al 3.37 -2.01 -12.02; Al 3.51 2.21 -11.99; Ir -1.11 -4.09 -12.03; Ir 7.88 -2.05 -9.91; Ir 1.84 -4.11 -12.06; Ta -8.26 2.46 9.70; Ir 4.92 0.13 -12.01; Ir 4.27 -2.80 12.05; Ir -1.70 5.62 12.04; Al -5.59 2.17 -12.03; Al 0.35 -6.27 -12.04; Al 6.34 -2.02 -12.04; Ir -7.04 0.03 -12.02"}, "run_times": ["relaxations with the learned potential PET-MAD, which propose the guest's sites, 4 runs (128 to 220 atoms): 138 to 448 s each on 16 vCPUs (AMD EPYC).", "r²SCAN relaxation, 3 runs (128 to 129 atoms): 139 to 208 s each on 8 vCPUs (AMD EPYC).", "r²SCAN single point, with a search for lower electronic states, in the DFT code, 8 runs (128 to 221 atoms): 34 to 899 s each on one H200.", "r²SCAN single point, with a search for lower electronic states, in the DFT code, 7 runs (129 to 433 atoms): 40 to 870 s each on one H100.", "PBEsol stresses of the perfect crystal, for its lattice, in the DFT code (2 atoms): 8 s on 16 vCPUs (AMD EPYC).", "PBEsol single point, with a search for lower electronic states, in the DFT code, 2 runs (128 to 129 atoms): 133 to 143 s each on 16 vCPUs (AMD EPYC).", "RPBE stresses of the perfect crystal, for its lattice, in the DFT code (2 atoms): 8 s on 16 vCPUs (AMD EPYC).", "RPBE single point, with a search for lower electronic states, in the DFT code (129 atoms): 92 s on 16 vCPUs (AMD EPYC).", "RPBE single point, with a search for lower electronic states, in the DFT code, 3 runs (128 to 220 atoms): 27 to 76 s each on one H200.", "r²SCAN relaxation, 7 runs (220 to 221 atoms): 25 to 51 s each on one H200.", "r²SCAN relaxation, 6 runs (221 atoms): 465 to 910 s each on 16 vCPUs (AMD EPYC).", "r²SCAN relaxation, 5 runs (220 to 433 atoms): 19 to 37 s each on one H100.", "r²SCAN single point, with a search for lower electronic states, in the DFT code (220 atoms): 1,474 s on 32 vCPUs (AMD EPYC).", "PBEsol single point, with a search for lower electronic states, in the DFT code, 4 runs (221 atoms): 40 to 93 s each on one H100.", "PBEsol single point, with a search for lower electronic states, in the DFT code, 2 runs (220 atoms): 41 to 68 s each on one H200.", "RPBE single point, with a search for lower electronic states, in the DFT code, 4 runs (221 atoms): 49 to 121 s each on one H100.", "r²SCAN single point, with a search for lower electronic states, in the DFT code (128 atoms): 322 s on 16 vCPUs (AMD EPYC)."]}